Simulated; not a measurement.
{"title": "H₂O replacing NH₂ on (*N)(*O)₂Si(NH₂), on amorphous Si₂N₂O with 1.7 NH₂, 3.4 OH and 3.4 NH per nm², at site 2", "sort": "exchange of an end group", "process": "chemical etching, by neutral molecules or atoms in a vacuum, with no ions, light or solvent", "equation": "(*N)(*O)₂Si(NH₂) + H₂O(g) → (*N)(*O)₂Si(OH) + NH₃(g)", "notation": "A star marks an atom that is bound to the rest of the solid, a dot a dangling bond, and (g) one molecule or atom in the gas.", "surface": "amorphous Si₂N₂O with 1.7 NH₂, 3.4 OH and 3.4 NH per nm². The values are those of this slab's site 2 alone, and a glass's other sites can differ widely, even with the same formula.", "molecules": ["H₂O, water"], "series": [{"series": "A molecule breaks one of a surface atom's bonds (the proton's relay: none; the surface: amorphous Si₂N₂O with 1.7 NH₂, 3.4 OH and 3.4 NH per nm²; the site: 2; the bond: to NH₂; the atom's end groups: (NH₂); the atom's bonds to the solid: 3)", "what_changes": "the etchant", "here": "H₂O"}, {"series": "A molecule breaks one of a surface atom's bonds (the etchant: H₂O; the proton's relay: none; the atom's end groups: (NH₂); the atom's bonds to the solid: 3; the kind of bond: an end group's)", "what_changes": "the surface and its site", "here": "amorphous Si₂N₂O with 1.7 NH₂, 3.4 OH and 3.4 NH per nm²; site 2; (*N)(*O)₂Si(NH₂); bond to NH₂"}], "method": {"slab": "The slab was cut from a glass that learned NEP potentials quenched from the melt, and that r²SCAN+rVV10 relaxed to zero stress. Its lower part is held, and the cut bonds there are capped with H. The learned PET-MAD-S 1.6 annealed both the glass and the slab's top, and r²SCAN+rVV10 then chose among several forms. For this record DFT relaxed all but the 43 held atoms of the slab's 115 (Si₃₅N₃₈H₂₄O₁₈), in a periodic cell of 10.92 by 10.79 Å at 90° (1.18 nm²) that is 25 Å high. The cell's sides and the held atoms' places were set beforehand, with our DFT code, another plane-wave PAW code.", "dft": "Plane-wave PAW DFT in VASP 6.6.1, with a cutoff of 500 eV, the Γ point alone, Gaussian smearing of 0.01 eV and a dipole correction. Each gas is one molecule in a box, at the same cutoff. The PAW datasets are VASP's H_GW, N_GW_new, O_GW_new and Si, whose projectors are applied in real space on slabs. Structures were converged on r²SCAN+rVV10's own forces, to 0.03 eV/Å unless a doubt says otherwise, by our optimiser, in which a learned potential only chooses the next point. Each energy is then a single point from a fresh start, with its total moment held at a whole number. Where a closed shell on a slab had orbitals that polarise easily, or a narrow gap, a start with opposed moments was tried too, and a triplet if that won, if the gap was narrow or, in r²SCAN+rVV10, if one atom had filled and empty levels close together. A molecule with a small gap was tried at other total moments. Other methods began from r²SCAN+rVV10's moments, and on a slab kept an open shell's total. The lowest state is given, and that search can miss a lower one. The values in HSE06-D3(BJ), rev-vdW-DF2 and RPBE are such single points on r²SCAN+rVV10's structures, and not those methods' own minima or saddles. RPBE has no dispersion term, so can put a state that dispersion binds, as it does a large adsorbed molecule, far too high. Short launches in RPBE start each run, seed its spins, and print the charges of r²SCAN+rVV10's orbitals, which they then hold still. Their energies and forces, of which VASP can warn, aren't used. HSE06's exact exchange is on VASP's coarser grid (PRECFOCK = Fast), which by an estimate puts about 1% of such cases off by 0.02 to 0.05 eV, or over 10% of a small value.", "search": "Paths were searched with the potential PET-MAD (PET-MAD-S 1.6, learned from r²SCAN without spin), with D3(BJ) added. From 1 choice of reacting atoms it relaxed 179 poses with the bonds half made, tried to climb from 26 of them to saddles, and drove the bonds from 16 other starts, and found 42 paths, repeats included. 5 of the lowest paths were then tried in DFT. The record gives one that runs downhill from the gas if there is one, and otherwise the lowest, preferring those without side reactions. Each saddle has a negative curvature in DFT, and was followed down on both sides. A lower path, or another reaction altogether, may exist. Any barrier between the gas and the path's start wasn't searched for in DFT. Beside those counts, a second search from 40 new starts, with another learned potential, offered DFT two further paths. The lowest product was also sought by a second search, from new starts.", "zero_point_terms": "They are harmonic, from the vibrations of 10 atoms at and around the reacting bonds, with all the others held. DFT's are from central differences of 0.03 Å, which soften the turning of an X–H, so that a free H₂'s or HF's reads up to about 200i cm⁻¹. "}, "known_errors": ["Where 17 saddles from the same search were set against experiments, mostly for small molecules on silicon and metals, r²SCAN+rVV10's energy from the gas was off by 0.38 eV on average (70% of their mean size), and too low in 16. Against seven measured activation energies of eliminations from silanes, halodisilanes and germanes in the gas, r²SCAN+rVV10 with zero-point terms was off by 0.18 eV on average (8%), and missed our mark on the changes between like reactions (0.28 eV off, or about 100% of their mean size). On those molecules ωB97M-V (7%) and CCSD(T) (5%) met our marks. The highest step of one atom's removal didn't predict the measured activation energies of eight whole etches of Si and SiO₂, and missed our mark. Three of those, all by halogens or their atoms, had a stage for which no path to a stable product was found, and the other five were off by 0.8 eV on average (about 80%). These checks, and any counts of repeated searches, are from calculations in our DFT code, another code. The quickest 26 of 28 steps that were searched afresh in both codes had the same sort of outcome, though in one a search found only a part of the path. Their r²SCAN+rVV10 barriers and other energies differed by a mean 0.018 eV (under 2%), and by at most 0.05 eV but for two reaction energies (0.13 and 0.28 eV), whose searches probably found different products. The other 2 weren't compared.", "In a random 44 steps with a whole barrier, a harder search from another seed moved that by a mean 0.04 eV (3%), and lowered no highest saddle by over 0.05 eV, but in two it found only a barrier 0.3 or 0.5 eV (5 or 48%) higher. Of eight with a partial or stray path, it lowered one by 1.05 eV (75% of those barriers' mean). Of 11 with no barrier, it gave a saddle in one. ", "Energies are electronic ones, extrapolated to no smearing, with no zero-point, thermal or entropy terms and no spin–orbit coupling. They hold for this slab and coverage, and the slab's size wasn't varied for this case."], "doubts": ["This is one patch of 1.2 nm² of one glass, whose sites differ from each other and from other patches'. Its top has tetrahedra that share an edge, which may be unusually reactive."], "reacting_bonds": {"mechanism_searched": "The reacting Si atom gains OH, and the N atom from which it parts gains H.", "site_and_mechanism": "directly", "bonds_to_form": ["Si84–O116", "N113–H117"], "bonds_to_break": ["O116–H117", "Si84–N113"]}, "outcome": "One saddle was found on the path.", "values": [{"quantity": "barrier", "definition": "The energy of the saddle less that of the adsorbed complex. The path itself starts 0.18 eV above the latter, and no barrier between those two was calculated.", "eV": {"r²SCAN+rVV10": 1.36, "HSE06-D3(BJ)": 1.44, "rev-vdW-DF2": 1.23, "RPBE": 1.26}, "agreement": "The slab's 3 methods with dispersion span 0.21 eV, or 15% of r²SCAN+rVV10's value.", "zero_point_term_to_add_eV": {"r²SCAN+rVV10": -0.09}}, {"quantity": "saddle's energy from the gas", "definition": "The energy of the saddle less that of the reactants apart. It's negative where the saddle lies below the gas's level.", "eV": {"r²SCAN+rVV10": 0.45, "HSE06-D3(BJ)": 0.58, "rev-vdW-DF2": 0.41, "RPBE": 0.98}, "agreement": "The slab's 3 methods with dispersion agree on the sign, and span 0.17 eV, or 38% of r²SCAN+rVV10's value. RPBE, without dispersion, has the same sign as r²SCAN+rVV10.", "zero_point_term_to_add_eV": {"r²SCAN+rVV10": 0.05}}, {"quantity": "reverse barrier", "definition": "The energy of the saddle less that of the path's end.", "eV": {"r²SCAN+rVV10": 1.4, "HSE06-D3(BJ)": 1.48, "rev-vdW-DF2": 1.28, "RPBE": 1.48}, "agreement": "The slab's 3 methods with dispersion span 0.20 eV, or 14% of r²SCAN+rVV10's value.", "zero_point_term_to_add_eV": {"r²SCAN+rVV10": -0.06}}, {"quantity": "adsorption energy", "definition": "The energy of the adsorbed complex less that of the reactants apart. It's negative where the gas binds, before it reacts. Only places near the reacting sites were searched.", "eV": {"r²SCAN+rVV10": -0.91, "HSE06-D3(BJ)": -0.86, "rev-vdW-DF2": -0.83, "RPBE": -0.28}, "agreement": "The slab's 3 methods with dispersion agree on the sign, and span 0.08 eV, or 9% of r²SCAN+rVV10's value. RPBE, without dispersion, has the same sign as r²SCAN+rVV10.", "zero_point_term_to_add_eV": {"r²SCAN+rVV10": 0.14}}, {"quantity": "reaction energy", "definition": "The energy of the products apart less that of the reactants apart. It's negative where the step releases energy. The surface after was relaxed from this path's end, and may not be in its lowest form.", "eV": {"r²SCAN+rVV10": -0.4, "HSE06-D3(BJ)": -0.34, "rev-vdW-DF2": -0.34, "RPBE": -0.34}, "agreement": "The slab's 3 methods with dispersion agree on the sign, and span 0.06 eV, or 15% of r²SCAN+rVV10's value. RPBE, without dispersion, has the same sign as r²SCAN+rVV10.", "zero_point_term_to_add_eV": {"r²SCAN+rVV10": 0.04}}, {"quantity": "reaction energy to the lowest product found", "definition": "The same equation's energy, to the lowest product of a separate search over sites and conformers, which a learned potential proposed and DFT relaxed. No path to that product was calculated. This case's series take this value. Its route or site: directly. In it Si84 is bonded to O78, O74, O116 and N77; O116 is bonded to H118 and Si84.", "eV": {"r²SCAN+rVV10": -0.5, "HSE06-D3(BJ)": -0.45, "rev-vdW-DF2": -0.45, "RPBE": -0.48}, "agreement": "The slab's 3 methods with dispersion agree on the sign, and span 0.05 eV, or 10% of r²SCAN+rVV10's value. RPBE, without dispersion, has the same sign as r²SCAN+rVV10."}, {"quantity": "reaction energy before anything leaves", "definition": "The energy of the path's end less that of the reactants apart.", "eV": {"r²SCAN+rVV10": -0.95, "HSE06-D3(BJ)": -0.9, "rev-vdW-DF2": -0.87, "RPBE": -0.5}, "agreement": "The slab's 3 methods with dispersion agree on the sign, and span 0.08 eV, or 8% of r²SCAN+rVV10's value. RPBE, without dispersion, has the same sign as r²SCAN+rVV10.", "zero_point_term_to_add_eV": {"r²SCAN+rVV10": 0.11}}, {"quantity": "desorption energy of what leaves", "definition": "The energy of the products apart less that of the path's end. It includes the surface's relaxation afterwards, and no barrier to it was searched for.", "eV": {"r²SCAN+rVV10": 0.56, "HSE06-D3(BJ)": 0.56, "rev-vdW-DF2": 0.54, "RPBE": 0.16}, "agreement": "The slab's 3 methods with dispersion agree on the sign, and span 0.02 eV, or 4% of r²SCAN+rVV10's value. RPBE, without dispersion, has the same sign as r²SCAN+rVV10.", "zero_point_term_to_add_eV": {"r²SCAN+rVV10": -0.07}}], "rate_constants": {"about": "log₁₀ of rates in s⁻¹ over one saddle at one site, by harmonic transition-state theory. Each takes its method's energies, and r²SCAN+rVV10's quantum vibrations of the atoms that the zero-point terms cover, with those under 50 cm⁻¹ raised to that. The spread is that of the methods with dispersion. It isn't the whole error, since tunnelling, other paths, anharmonic motion and the other atoms' entropy are left out. None is given where a barrier is too low for the theory, or from a molecule that the method binds by under 3kT. They haven't been checked against measurements, and aren't rates of growth or etching.", "tables": [{"of": "From the gas over the saddle. It's for a free site and an ideal gas at 1 Torr, and holds while adsorbed molecules mostly desorb again. None is given where they would mostly fill the site.", "rates": [{"celsius": 250, "log10_per_second": {"r²SCAN+rVV10": -2.8, "HSE06-D3(BJ)": -4.1, "rev-vdW-DF2": -2.5, "RPBE": -7.9}, "spread_in_decades": 1.6}, {"celsius": 600, "log10_per_second": {"r²SCAN+rVV10": -1.0, "HSE06-D3(BJ)": -1.8, "rev-vdW-DF2": -0.8, "RPBE": -4.1}, "spread_in_decades": 1.0}]}, {"of": "From the adsorbed complex over the saddle. The molecule can desorb instead, so this doesn't rank gases by how readily they react.", "rates": [{"celsius": 25, "log10_per_second": {"r²SCAN+rVV10": -8.7, "HSE06-D3(BJ)": -10.1, "rev-vdW-DF2": -6.6, "RPBE": -7.0}, "spread_in_decades": 3.5}, {"celsius": 250, "log10_per_second": {"r²SCAN+rVV10": 0.6, "HSE06-D3(BJ)": -0.2, "rev-vdW-DF2": 1.8, "RPBE": 1.6}, "spread_in_decades": 2.0}, {"celsius": 600, "log10_per_second": {"r²SCAN+rVV10": 5.5, "HSE06-D3(BJ)": 5.0, "rev-vdW-DF2": 6.2, "RPBE": null}, "spread_in_decades": 1.2}]}, {"of": "Backwards from the path's end over the saddle. The molecule can desorb instead, so this doesn't rank gases by how readily they react.", "rates": [{"celsius": 25, "log10_per_second": {"r²SCAN+rVV10": -10.9, "HSE06-D3(BJ)": -12.2, "rev-vdW-DF2": -8.9, "RPBE": -12.2}, "spread_in_decades": 3.3}, {"celsius": 250, "log10_per_second": {"r²SCAN+rVV10": -1.3, "HSE06-D3(BJ)": -2.1, "rev-vdW-DF2": -0.2, "RPBE": null}, "spread_in_decades": 1.9}, {"celsius": 600, "log10_per_second": {"r²SCAN+rVV10": 3.7, "HSE06-D3(BJ)": 3.3, "rev-vdW-DF2": 4.4, "RPBE": null}, "spread_in_decades": 1.1}]}]}, "states": {"about": "All of these are r²SCAN+rVV10's, unless a key names another method. An atom's number is its place in the cell, and a bonded neighbour is any atom within about 1.3 times the sum of the covalent radii, which at a saddle can be a mere contact. Energies count from the surface before the step, with any arriving gas far away. An imaginary wavenumber is from DFT's curvature along a direction that the optimiser's model gave, so its size is roughly a lower limit. Stiff vibrations are the harmonic ones above 1300 cm⁻¹, of the atoms around the reacting bonds alone. A slab's gap and edges are those of the whole thin slab at its k-points, surface states and underside included, so they aren't the material's own. Where a molecule has no bound empty level, its LUMO is a state of its box. The dipole is the whole cell's, and is positive where its positive end is on top. Bader's charges are from VASP's smooth valence density, in basins that critic2 found, and in tests lay up to 0.23 e from those of our DFT code (about 6% of Si's, and 10% of H's). ", "in_order": [{"state": "the surface before the step", "is": "a minimum", "lengths_Å": {"Si84–N113": 1.71}, "stiff_vibrations_per_cm": [1572, 3529, 3615], "bonded_neighbours_Å": {"Si84": "O74 1.63, O78 1.64, N113 1.71, N77 1.72", "N113": "H114 1.01, H115 1.01, Si84 1.71"}, "bader_charges_e": {"Si84": 3.19, "N113": -1.69}, "gap_eV": {"r²SCAN+rVV10": 4.44, "HSE06-D3(BJ)": 5.19}, "band_edges_from_the_vacuum_eV": {"r²SCAN+rVV10": {"highest_filled": -5.58, "lowest_empty": -1.14}, "HSE06-D3(BJ)": {"highest_filled": -6.25, "lowest_empty": -1.06}}, "dipole_e_Å": -0.11}, {"state": "the arriving gas", "is": "a molecule of H₂O", "lengths_Å": {"O116–H117": 0.96}, "stiff_vibrations_per_cm": [1629, 3778, 3882], "bonded_neighbours_Å": {"O116": "H117 0.96, H118 0.96", "H117": "O116 0.96"}, "bader_charges_e": {"O116": -1.25, "H117": 0.62}, "homo_lumo_gap_eV": {"r²SCAN+rVV10": 7.19, "HSE06-D3(BJ)": 7.95}}, {"state": "the adsorbed complex", "is": "a minimum off the path, the lowest that was found with the gas whole, which may lie at another site", "energy_eV": -0.91, "lengths_Å": {"O116–H117": 0.98, "O116–H110": 1.67, "O116–H105": 1.82}, "stiff_vibrations_per_cm": [1577, 1677, 3421, 3481, 3541, 3568], "bonded_neighbours_Å": {"H105": "O104 0.98", "H110": "O109 0.99", "O116": "H118 0.98, H117 0.98", "H117": "O116 0.98"}, "bader_charges_e": {"H105": 0.69, "H110": 0.69, "O116": -1.33, "H117": 0.66, "sum over the atoms from the gas": 0.01}, "gap_eV": {"r²SCAN+rVV10": 4.5, "HSE06-D3(BJ)": 5.29}, "dipole_e_Å": -0.21}, {"state": "the path's start", "is": "a minimum", "energy_eV": -0.74, "lengths_Å": {"Si84–O116": 3.71, "N113–H117": 1.88, "O116–H117": 0.98, "Si84–N113": 1.72}}, {"state": "the saddle", "is": "a saddle", "energy_eV": 0.45, "lengths_Å": {"Si84–O116": 2.15, "N113–H117": 1.17, "O116–H117": 1.36, "Si84–N113": 1.85}, "angles_deg": {"H117–O116–Si84": 69, "N113–Si84–O116": 71, "O116–H117–N113": 135, "Si84–N113–H117": 85}, "imaginary_wavenumber_per_cm": 800, "stiff_vibrations_per_cm": [1528, 1640, 1946, 3460, 3545, 3577], "bonded_neighbours_Å": {"Si84": "O74 1.62, O78 1.64, O116 2.15, N77 1.79, N113 1.85", "N113": "H114 1.02, H115 1.02, H117 1.17, Si84 1.85", "O116": "H118 0.97, Si84 2.15", "H117": "N113 1.17"}, "bader_charges_e": {"Si84": 3.18, "N113": -1.54, "O116": -1.36, "H117": 0.58}, "gap_eV": {"r²SCAN+rVV10": 4.35, "HSE06-D3(BJ)": 5.03}, "dipole_e_Å": 0.0}, {"state": "the path's end", "is": "a minimum", "energy_eV": -0.95, "lengths_Å": {"Si84–O116": 1.63, "N113–H117": 1.02, "O116–H117": 2.37, "Si84–N113": 3.73}, "stiff_vibrations_per_cm": [1665, 1667, 3404, 3510, 3542, 3754], "bonded_neighbours_Å": {"Si84": "O74 1.63, O78 1.63, O116 1.63, N77 1.71", "N113": "H114 1.02, H117 1.02, H115 1.02", "O116": "H118 0.97, Si84 1.63", "H117": "N113 1.02"}, "bader_charges_e": {"Si84": 3.21, "N113": -1.28, "O116": -1.47, "H117": 0.44}, "gap_eV": {"r²SCAN+rVV10": 4.45, "HSE06-D3(BJ)": 5.26}, "dipole_e_Å": -0.21}, {"state": "the surface after the step", "is": "a minimum", "lengths_Å": {"Si84–O116": 1.63}, "stiff_vibrations_per_cm": [3768], "bonded_neighbours_Å": {"Si84": "O74 1.63, O116 1.63, O78 1.63, N77 1.72", "O116": "H118 0.96, Si84 1.63"}, "bader_charges_e": {"Si84": 3.21, "O116": -1.47}, "gap_eV": {"r²SCAN+rVV10": 4.48, "HSE06-D3(BJ)": 5.28}, "band_edges_from_the_vacuum_eV": {"r²SCAN+rVV10": {"highest_filled": -6.0, "lowest_empty": -1.53}, "HSE06-D3(BJ)": {"highest_filled": -6.68, "lowest_empty": -1.4}}, "dipole_e_Å": -0.37}, {"state": "the leaving gas", "is": "a molecule of NH₃", "lengths_Å": {"N113–H117": 1.01}, "stiff_vibrations_per_cm": [1661, 1664, 3447, 3569, 3571], "bonded_neighbours_Å": {"N113": "H117 1.01, H115 1.01, H114 1.01", "H117": "N113 1.01"}, "bader_charges_e": {"N113": -1.22, "H117": 0.41}, "homo_lumo_gap_eV": {"r²SCAN+rVV10": 6.21, "HSE06-D3(BJ)": 6.75}}]}, "structures": {"about": "Positions in Å of the reacting groups and the atoms that hold them, with the vacuum along +z. The minima and saddles are r²SCAN+rVV10's. The slab is periodic in its plane, so two bonded atoms may be printed a cell apart.", "the path's start": "O74 6.61 1.06 14.66; N77 4.35 2.43 14.87; O78 6.75 3.78 15.04; Si84 5.99 2.37 15.39; N113 6.20 2.09 17.08; H114 5.74 2.72 17.73; H115 6.04 1.13 17.38; O116 8.94 2.66 17.61; H117 8.01 2.37 17.46; H118 8.96 3.57 17.24", "the saddle": "O74 6.60 0.99 14.68; N77 4.41 2.40 14.88; O78 6.60 3.86 15.00; Si84 6.11 2.35 15.42; N113 5.78 2.03 17.21; H114 5.26 2.75 17.70; H115 5.32 1.14 17.38; O116 7.98 2.19 16.47; H117 6.94 2.03 17.33; H118 8.34 3.08 16.63", "the path's end": "O74 6.59 0.98 14.71; N77 4.37 2.43 14.86; O78 6.81 3.67 14.68; Si84 6.02 2.38 15.31; N113 4.28 -0.26 17.28; H114 4.05 -0.68 18.17; H115 4.71 -0.99 16.72; O116 6.28 2.36 16.92; H117 4.99 0.44 17.47; H118 6.46 3.22 17.31"}, "run_times": ["search for the step's paths with the learned potential PET-MAD and D3(BJ) (118 atoms): 5,018 s on 16 vCPUs (AMD EPYC).", "starts for a second search with the learned potential PET-MAD and D3(BJ) (118 atoms): 447 s on 8 vCPUs (AMD EPYC).", "searches for saddles and their ends with a learned potential, and not DFT (118 atoms): 122 s on one shared H100.", "single points on a second search's paths with the learned potential PET-MAD and D3(BJ) (118 atoms): 201 s on 4 vCPUs (Intel Xeon).", "r²SCAN+rVV10 relaxation in VASP, with the learned potential PET-MAD choosing the steps, 10 runs (114 to 118 atoms): 195 to 660 s each on 32 vCPUs (AMD EPYC, Intel Xeon).", "r²SCAN+rVV10 single point in VASP, after a rough start in RPBE, 13 runs (114 to 118 atoms): 165 to 367 s each on 32 vCPUs (AMD EPYC, Intel Xeon).", "r²SCAN+rVV10 relaxation of a molecule in VASP, with the learned potential PET-MAD choosing the steps, 3 runs (3 to 4 atoms): 75 to 79 s each on 8 vCPUs (AMD EPYC).", "r²SCAN+rVV10 single point of a molecule in VASP, after a rough start in RPBE, 3 runs (3 to 4 atoms): 91 to 99 s each on 8 vCPUs (AMD EPYC, Intel Xeon).", "r²SCAN+rVV10 search for saddles and their ends in VASP, with the learned potential PET-MAD choosing the steps (118 atoms): 3,360 s on 32 vCPUs (AMD EPYC).", "search for the lowest product with the learned potential PET-MAD and D3(BJ) (118 atoms): 574 s on 16 vCPUs (AMD EPYC).", "first guesses at the step's saddles with the learned potential PET-MAD and D3(BJ) (118 atoms): 491 s on 16 vCPUs (AMD EPYC).", "relaxations with a learned potential, and not DFT (114 atoms): 52 s on one shared H100.", "checks of the proposed structures with the learned potential PET-MAD and D3(BJ) (118 atoms): 38 s on 8 vCPUs (Intel Xeon).", "rev-vdW-DF2 single point in VASP, after a rough start in RPBE, 6 runs (114 to 118 atoms): 139 to 190 s each on 16 vCPUs (AMD EPYC, Intel Xeon).", "RPBE single point in VASP, after a rough start in RPBE, 6 runs (114 to 118 atoms): 114 to 175 s each on 16 vCPUs (AMD EPYC, Intel Xeon).", "HSE06-D3(BJ) single point in VASP, after a rough start in RPBE, 6 runs (114 to 118 atoms): 242 to 401 s each on 32 vCPUs (AMD EPYC).", "rev-vdW-DF2 single point of a molecule in VASP, after a rough start in RPBE, 2 runs (3 to 4 atoms): 29 to 38 s each on 8 vCPUs (AMD EPYC, Intel Xeon).", "RPBE single point of a molecule in VASP, after a rough start in RPBE, 2 runs (3 to 4 atoms): 15 to 19 s each on 8 vCPUs (AMD EPYC, Intel Xeon).", "HSE06-D3(BJ) single point of a molecule in VASP, after a rough start in RPBE, 2 runs (3 to 4 atoms): 25 s each on 8 vCPUs (AMD EPYC, Intel Xeon).", "r²SCAN+rVV10 force constants by finite differences in VASP, 5 runs (114 to 118 atoms): 1,986 to 3,678 s each on 32 vCPUs (AMD EPYC, Intel Xeon).", "r²SCAN+rVV10 force constants by finite differences in VASP, 2 runs (3 to 4 atoms): 403 to 425 s each on 8 vCPUs (AMD EPYC, Intel Xeon)."]}